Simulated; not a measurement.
{"film": "amorphous In–Ga–Zn oxide (In:Ga:Zn = 2:1:3)", "defect": "one added O", "series": "Added O atoms in amorphous In–Ga–Zn oxide (In:Ga:Zn = 2:1:3), from site to site", "method": "Plane-wave PAW DFT in our DFT code, at the one k-point (¼, ¼, ¼) and at the film's own fixed lattice. r²SCAN found the structures, with the middle of a smooth cutoff at 330 eV in the searches and then at 540 eV. HSE06, DD-PBE0 and HISS are single points at those structures, at 510 eV. DD-PBE0 has 1/ε∞ = 0.26 of exact exchange, by the film's calculated ε∞, and HISS is a double range-separated hybrid. An even number of electrons was relaxed without spin, and then tested for a lower magnetic state in r²SCAN, but in the hybrids only at a peroxide's saddles with a narrow gap. \"HSE06, relaxed\" is no single point, but has each structure converged again in HSE06. At each charge DFT relaxed starting structures about the site. Where a first round of those gave a form of the wanted sort, with an even number of electrons, a learned potential proposed more. The lowest form of that sort was taken, which needn't be the lowest in the cell. Where hops were searched, it then settled, step by step, into any lower minimum that it reaches with its charge kept, either over less than 0.2 eV or, if that minimum is no hop away, by a way no higher than its lowest hop. The film wasn't annealed about it. At −2 the added O is an oxide ion like the rest, and is taken to be the one that is left over when all O are matched to the perfect film's sites by the least movement. At 0 two O are bonded, as a peroxide. The first starts lay within about 3.5 Å of the chosen O, and were followed wherever they relaxed to. The charge −1, which has one hole within 4.2 Å of the added O, was searched from their forms. A single hole counts as trapped if two atoms have at least 0.45 of its spin in r²SCAN, by Hirshfeld's moments. r²SCAN tends to spread a hole, and to distort the film too little about it. It may find none where a hybrid would, and the hybrids' single points may bind one too weakly. That, or a missed form, would make the correlation energy U too low. So a hole was also relaxed in HSE06 directly, with the metals pushed back from one O near the defect, and the spin set there. It began from r²SCAN's lowest minimum, or from the form with no hole, and r²SCAN's starts may include its result. In \"HSE06, relaxed\", levels and comparisons between sites take the lower of the two forms, unless that hole went over 4.2 Å away. Where it's over 0.1 eV the lower, those comparisons leave out the other methods' values that involve this charge, as a film's means always do. They leave out those values in every method where HSE06's hole didn't stay at the defect, and r²SCAN's lies over 0.2 eV above one that spread or went elsewhere. A formation energy has the Fermi level at the same method's conduction edge, counts O from ½O₂ at rest, and has Kumagai and Oba's correction for a charge's images. A level (q/q′) is the Fermi level at which those charges' lowest forms tie. Unless they say otherwise, levels are counted from the same method's conduction edge in the perfect cell, with its atoms at rest, so a positive one is in the band. The valence edge is that cell's highest filled level, and a level under it means that the holes would rather be in the band. Two charges' forms may lie at different places, and what is calculated from both then includes the energy of that move. The edges are from a 2×2×2 mesh through Γ. Electrons that spread over more than a quarter of the atoms are the band's, and give no value. Atoms' charges and spins, lengths and harmonic wavenumbers are r²SCAN's, the last with all but the defect's own atoms held. A free energy adds the ideal gases, those atoms' modes and an O₂'s spin states, less the chosen O's three modes for each O of the film that those atoms include or replace, and no other change in the film's vibrations or edges. To see whether the glass itself had relaxed, each of r²SCAN's forms was undone and relaxed, which can miss a gain. A form one hop away wasn't, and may include one. It's the end of a hop that was recorded, and others may end lower. In, Ga and Zn count as bonded to O, F or N within 2.65, 2.35 and 2.5 Å, and to Cl within 0.35 more. Two anions are bonded within 2.1 Å, or 2.3 with Cl. A metal's count of O leaves out an added O₂. Its bond to O is broken or made if it passes that length by 0.15 Å on both sides. Coordinates are in Å from the middle of the defect's anions, or from the O that has most of a lone hole, as are a form's distances to the chosen site and to other forms. The film's change leaves out any atom that is added or taken out, with its bonds.", "film's_making": "The film is modelled by 7 cubic, periodic and stoichiometric cells of 162 atoms, with no surface and no hydrogen of their own. A learned potential cooled each from a melt, at 10 K/ps from 1,900 to 700 K, at no pressure. 3 more of this film's cells were dropped for beginning to crystallise. r²SCAN relaxed the cells to zero pressure, though a cube keeps a shear stress of about 1 GPa, and aged them: it put a vacancy (neutral, and +2) or a proton at each O, or a hydride beside each metal atom, relaxed, undid that and relaxed again, and kept any form that was over 0.04 eV lower with no O–O or metal–metal bond. A wider search can still find lower ones. A sputtered or ALD film isn't made so, and its structure may differ.", "known_errors": "At 30 sites of ten such defects in three compositions, r²SCAN's search was repeated with up to twice the starts and other random shakes. Of their 55 forms, 51 kept their energy within 0.05 eV. The other four differed by 0.3 to 0.5 eV (20 to 35% of r²SCAN's mean gap), two each way, so a search can miss a lower form. In cells four times as large, relaxed again in r²SCAN at the lower cutoff and with no new search, 55 formation energies moved by 0.13 eV, and 39 levels by 0.12 (root mean squares; both about 9% of that gap). Those of charged added O, of two holes and of two trapped electrons moved by up to 0.5. At the same structures, 16 r²SCAN levels differed in VASP by 0.04 eV, and 47 formation energies by 0.08 (root mean squares; 3 and 6% of that gap). From each method's conduction edge, 27 two-electron levels of added O, and of N, F or Cl in an O's place, lay on average 0.60 eV higher in r²SCAN than in the RPA with G₀W₀'s edge, and 0.42 higher in HSE06 (20 and 14% of G₀W₀'s gap). DD-PBE0's and HISS's differed from the RPA's by 2 and 4% of it (root mean squares).", "lab_check": "No energy or level of this defect in an amorphous film was compared with a measurement, so those and their trends with composition are unchecked. We found no sound measured energy of a peroxide of In, Ga or Zn. In crystals, the enthalpies of making Li₂O₂, SrO₂ and BaO₂ from their metals' oxides and O₂ were compared with measured ones, at 298 K and with r²SCAN's harmonic modes. HSE06's were too high by 0.29 eV for each added O (a root mean square; 49% of their size), which misses our bar of 0.2 eV, DD-PBE0's by 49%, HISS's by 41% and r²SCAN's by 27%. HSE06's changes between metals were off by 17% of the measured changes, within our bar of 50%. HSE06's gap of amorphous InGaZnO₄ is 21% under measured ones, and DD-PBE0's and HISS's are 8 to 9% over.", "cell": {"atoms": "In24 Ga12 Zn36 O90", "side_Å": 12.56, "film's_density_g/cm³": 6.06}, "site": "cell 6, site 119, an O that was chosen at random, apart from its cell's others", "cell's_gap_eV": {"r²SCAN": 1.0, "HSE06": 2.11, "DD-PBE0": 2.89, "HISS": 3.0, "HSE06, relaxed": 2.18}, "calculated_static_permittivity_in_the_correction": 14.4, "charges": [{"charge": "0", "starting_structures": "57", "it_is": "a peroxide ion", "bonds": ["O–O at 1.481 Å"], "its_anions": [{"atom": "O", "its_metals_(and_how_many_O_each_has)": "Zn at 2.01 Å (4 O), Ga at 2.13 Å (5 O), Zn at 2.39 Å (5 O)", "Bader_charge_e": -0.69}, {"atom": "O", "its_metals_(and_how_many_O_each_has)": "Zn at 1.98 Å (4 O), Zn at 2.09 Å (5 O), In at 2.50 Å (6 O)", "Bader_charge_e": -0.7}], "from_the_chosen_site_Å": 4.03, "film's_change": {"furthest_move": "Zn by 0.73 Å", "move_over_0.5_Å": "2 Zn, 3 O and 1 In", "bonds_broken": "1 In–O and 2 Zn–O", "bonds_made": "2 In–O"}, "atoms_within_3.5_Å_xyz": "O -0.40 0.58 -0.24; O 0.40 -0.58 0.24; Zn 2.22 0.12 0.55; Zn -2.36 0.68 0.18; Zn -0.18 -1.37 2.08; Ga 0.18 2.55 0.34; Zn -0.79 0.44 -2.59; O 1.92 1.95 -0.25; In 1.25 -2.08 -1.57; O -0.37 0.67 2.92; O 1.19 -0.22 -2.81; O -2.63 0.29 -1.75; O -1.75 2.54 0.83; O 3.00 -1.40 -0.41; O -0.70 -2.56 -2.16; O -1.22 -2.92 1.34; Zn 2.26 1.35 -2.25", "its_own_atoms'_wavenumbers_cm⁻¹": [858, 479, 416, 346, 263, 236], "formation_energy_eV": {"r²SCAN": 0.41, "HSE06": 0.6, "DD-PBE0": 0.59, "HISS": 0.48, "HSE06, relaxed": 0.59}, "to_add_for_a_free_energy_eV": {"against": "0.2 bar of O₂", "100 °C": 0.38}}, {"charge": "−1", "starting_structures": "15, of which 11 spread the hole over many atoms", "its_anions": [{"atom": "O", "its_metals_(and_how_many_O_each_has)": "Ga at 1.90 Å (5 O), Zn at 1.93 Å (4 O), Zn at 2.13 Å (5 O)", "Bader_charge_e": -1.01, "spin": 0.42}], "atoms_with_at_least_0.1_of_the_hole's_spin": [{"atom": "O", "its_metals_(and_how_many_O_each_has)": "Zn at 1.91 Å (4 O), Zn at 1.93 Å (5 O), In at 2.24 Å (6 O)", "Bader_charge_e": -0.99, "spin": 0.45, "is_the_defect's_own_atom": false}, {"atom": "O", "its_metals_(and_how_many_O_each_has)": "Ga at 1.90 Å (5 O), Zn at 1.93 Å (4 O), Zn at 2.13 Å (5 O)", "Bader_charge_e": -1.01, "spin": 0.42, "from_the_first_Å": 2.18, "is_the_defect's_own_atom": true}], "from_the_chosen_site_Å": 5.05, "film's_change": {"furthest_move": "O by 0.71 Å", "move_over_0.5_Å": "3 O, 2 Zn and 1 In", "bonds_broken": "2 In–O and 2 Zn–O", "bonds_made": "2 In–O"}, "atoms_within_3.5_Å_xyz": "O 0.00 0.00 0.00; Ga 0.62 1.64 0.74; Zn -1.81 -0.20 0.63; Zn -0.31 -0.43 -2.06; O 0.95 -1.82 0.74; O -1.35 1.73 1.37; O 2.43 1.04 0.18; O -2.21 -0.62 -1.32; O -0.16 1.46 -2.43; Zn 2.55 -0.80 0.97; O 1.66 -1.15 -2.36; Zn 2.72 0.43 -1.78; O 0.05 -0.19 3.39; O 0.65 3.34 0.00; Zn 0.33 -2.44 2.46", "formation_energy_eV": {"r²SCAN": 0.31, "HSE06": 0.52, "DD-PBE0": 0.17, "HISS": -0.01, "HSE06, relaxed": 0.49}, "of_which_the_images'_correction_in_r²SCAN_eV": 0.1, "the_hole_as_it_relaxed_in_HSE06_directly,_with_that_method's_lengths_and_spins": {"its_anions": [{"atom": "O", "its_metals_(and_how_many_O_each_has)": "Ga at 1.91 Å (5 O), Zn at 1.94 Å (4 O), Zn at 2.14 Å (5 O)", "spin": 0.45}], "atoms_with_at_least_0.1_of_the_hole's_spin": [{"atom": "O", "its_metals_(and_how_many_O_each_has)": "Zn at 1.91 Å (4 O), Zn at 1.93 Å (4 O), In at 2.23 Å (6 O)", "spin": 0.46, "is_the_defect's_own_atom": false}, {"atom": "O", "its_metals_(and_how_many_O_each_has)": "Ga at 1.91 Å (5 O), Zn at 1.94 Å (4 O), Zn at 2.14 Å (5 O)", "spin": 0.45, "from_the_first_Å": 2.13, "is_the_defect's_own_atom": true}], "from_the_chosen_site_Å": 5.04, "from_the_other_charges'_forms_Å": {"0": 1.1, "−2": 3.7}, "film's_change": {"furthest_move": "O by 0.73 Å", "move_over_0.5_Å": "2 O, 2 Zn and 1 In", "bonds_broken": "2 In–O, 1 Ga–O and 2 Zn–O", "bonds_made": "1 In–O"}, "formation_energy_eV": {"HSE06, relaxed": 0.48}}}, {"charge": "−2", "starting_structures": "39", "it_is": "an oxide ion", "its_anions": [{"atom": "O", "its_metals_(and_how_many_O_each_has)": "Zn at 1.89 Å (5 O), Zn at 1.92 Å (4 O), Zn at 2.08 Å (6 O), Zn at 2.11 Å (5 O)", "Bader_charge_e": -1.3}], "from_the_chosen_site_Å": 3.03, "film's_change": {"furthest_move": "O by 1.39 Å", "move_over_0.5_Å": "3 O, 3 Zn and 1 In", "bonds_broken": "2 In–O and 4 Zn–O", "bonds_made": "2 In–O, 1 Ga–O and 1 Zn–O"}, "atoms_within_3.5_Å_xyz": "O 0.00 0.00 0.00; Zn 0.40 1.46 -1.13; Zn -1.88 0.14 0.36; Zn 1.31 -1.49 -0.64; Zn 0.23 -0.80 1.94; O 1.43 0.01 -2.27; O 0.52 -2.55 0.93; O 0.75 1.03 2.58; O -1.69 -0.58 2.26; O 2.74 -0.74 0.69; O 1.55 2.46 0.34; O -0.23 -2.35 -1.77; Zn -0.07 2.65 1.47; O -2.00 1.98 1.33; O -2.68 -1.54 -0.37; O -1.73 1.94 -1.75; In 2.62 1.14 1.59; In -1.31 -3.14 0.18", "its_own_atoms'_wavenumbers_cm⁻¹": [577, 484, 308], "highest_filled_Kohn–Sham_level,_where_it's_over_the_valence_edge_and_lies_at_the_defect,_from_the_conduction_edge_eV": {"r²SCAN": -0.48, "HSE06": -1.56, "DD-PBE0": -2.34, "HISS": -2.43, "HSE06, relaxed": -1.61}, "formation_energy_eV": {"r²SCAN": -0.11, "HSE06": -0.2, "DD-PBE0": -0.9, "HISS": -1.15, "HSE06, relaxed": -0.25}, "of_which_the_images'_correction_in_r²SCAN_eV": 0.39, "to_add_for_a_free_energy_eV": {"against": "0.2 bar of O₂"}}], "between_the_charges'_forms_in_r²SCAN_Å": {"0 and −1": 1.1, "0 and −2": 2.7, "−1 and −2": 3.7}, "levels_from_the_conduction_edge_eV": {"(0/−2)": {"r²SCAN": -0.26, "HSE06": -0.4, "DD-PBE0": -0.74, "HISS": -0.81, "HSE06, relaxed": -0.42}, "(0/−1)": {"r²SCAN": -0.1, "HSE06": -0.08, "DD-PBE0": -0.42, "HISS": -0.49, "HSE06, relaxed": -0.11}, "(−1/−2)": {"r²SCAN": -0.42, "HSE06": -0.72, "DD-PBE0": -1.07, "HISS": -1.13, "HSE06, relaxed": -0.73}}, "those_levels_over_the_valence_edge_eV": {"(0/−2)": {"r²SCAN": 0.74, "HSE06": 1.71, "DD-PBE0": 2.15, "HISS": 2.19, "HSE06, relaxed": 1.76}, "(0/−1)": {"r²SCAN": 0.91, "HSE06": 2.03, "DD-PBE0": 2.48, "HISS": 2.51, "HSE06, relaxed": 2.07}, "(−1/−2)": {"r²SCAN": 0.58, "HSE06": 1.39, "DD-PBE0": 1.83, "HISS": 1.86, "HSE06, relaxed": 1.44}}, "correlation_energy_U,_the_second_electron's_level_less_the_first's_eV": {"r²SCAN": -0.32, "HSE06": -0.64, "DD-PBE0": -0.65, "HISS": -0.65, "HSE06, relaxed": -0.63}, "stablest_of_these_charges_at_the_conduction_edge,_before_any_hop": {"r²SCAN": "−2", "HSE06": "−2", "DD-PBE0": "−2", "HISS": "−2", "HSE06, relaxed": "−2"}, "those_methods_agree_on_it": true, "notes": ["At charge −2, this is the form into which it settled while its hops were searched, 0.06 eV under the first search's lowest in r²SCAN.", "At charge 0, this is the form into which it settled while its hops were searched, 0.31 eV under the first search's lowest in r²SCAN.", "At charge −2, the film doesn't go back once the defect is undone, but in r²SCAN stays 0.18 eV over where it began."], "note_on_the_runs": "A run of rough relaxations has up to four, with the time of all and the steps of the longest.", "run_times": ["rough r²SCAN relaxations of a search, in our DFT code, 51 runs (162 to 163 atoms): 98 to 1,176 s each on 4 vCPUs (AMD EPYC, AMD EPYC 9755, Intel Xeon).", "relaxations with a learned potential, and not DFT, 2 runs (163 atoms): 5 to 7 s each on one shared H100.", "r²SCAN relaxation and single point, in our DFT code, 13 runs (162 to 163 atoms): 141 to 723 s each on 8 vCPUs (AMD EPYC, AMD EPYC 9755, Intel Xeon).", "single points in HSE06, DD-PBE0, HISS, with the search for lower states, in our DFT code, 6 runs (163 atoms): 46 to 101 s each on one H100.", "HSE06 relaxation and single point, in our DFT code, 8 runs (163 atoms): 20 to 57 s each on one H100.", "r²SCAN force constants by finite differences, in our DFT code, 5 runs (162 to 163 atoms): 211 to 671 s each on 8 vCPUs (AMD EPYC, AMD EPYC 9755, Intel Xeon).", "the molecule O₂ in each method, in our DFT code (2 atoms): 46 s on one H200.", "rough r²SCAN relaxations of a search, in our DFT code (162 atoms): 36 s on 8 vCPUs (AMD EPYC).", "single points in HSE06, DD-PBE0, HISS, with the search for lower states, in our DFT code (162 atoms): 43 s on one H200.", "HSE06 relaxation and single point, in our DFT code (162 atoms): 19 s on one H200.", "single points in r²SCAN, HSE06, DD-PBE0, HISS, with the search for lower states, in our DFT code (162 atoms): 98 s on one H200.", "single points in HSE06, with the search for lower states, in our DFT code (162 atoms): 36 s on one H200."]}